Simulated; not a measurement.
{"formula": "CaSi2O5", "space_group": "C2/c", "property": "the elastic constants, and the bulk, shear and Young's moduli", "method": {"name": "small strains, starting from the crystal as relaxed in rev-vdW-DF2", "program": "VASP 6.6.1", "run_in": "rev-vdW-DF2", "as_run": ["VASP strained the relaxed crystal, in rev-vdW-DF2."], "by_quantity": ["bulk modulus: rev-vdW-DF2, Hill's mean"], "in_general": "The cell is strained slightly along each independent direction, its atoms are relaxed, and the elastic constants are read from the stresses, in the ground state's own method and magnetic order. The moduli are Hill's means for a dense polycrystal at 0 K. They say how a perfect crystal gives at first, and nothing of when it yields or breaks. Our DFT code, VASP or ABINIT gives the forces and stresses, and our own scripts fit the constants to them. Outside our DFT code they also relax the atoms, and they correct VASP's stress for its cutoff."}, "notes": ["VASP strained the relaxed crystal, in rev-vdW-DF2."], "caution": "Some of these results are doubtful; see the notes after them.", "values": {"bulk_modulus_in_GPa": 168, "shear_modulus_in_GPa": 63, "Young's_modulus_in_GPa": 167}, "structure": {"cell": {"a": 6.37, "b": 8.438, "c": 6.584, "beta": 113.22}, "sites": [["Ca", "4e", 0, 0.3291, 0.25], ["Si", "4a", 0, 0, 0], ["Si", "4e", 0, 0.6857, 0.25], ["O", "4e", 0, 0.0609, 0.25], ["O", "8f", 0.0977, 0.2005, 0.6039], ["O", "8f", 0.1967, 0.4337, 0.9156]], "relaxed_in": "rev-vdW-DF2", "starting_structure": "a guess that was made from an entry of the Crystallography Open Database, and that a learned potential may have relaxed"}, "notes_on_the_results": {"notes": ["Elastic constants in GPa (atoms relaxed under strains of about 1%, x along a and y in the plane of a and b): C₁₁ = 258, C₁₂ = 85.7, C₁₃ = 89.1, C₂₂ = 387, C₂₃ = 109, C₃₃ = 354, C₄₄ = 22.5, C₅₅ = 107, C₆₆ = 88.3, C₁₅ = 49.4, C₂₅ = 10.6, C₃₅ = −7.1, C₄₆ = 32.5.", "A polycrystal, by Hill's mean: bulk modulus 168 GPa, shear modulus 62.5 GPa, Young's modulus 167 GPa, Poisson's ratio 0.33. The crystal is so anisotropic that the mean is only a rough guide, since Reuss's and Voigt's bounds put the shear modulus between 33.8 and 91.3 GPa."]}, "run_times": {"this_calculation": ["The learned potential PET-OMat, finite-difference Hessian to precondition DFT's relaxation, 9 runs (16 atoms): 10 to 12 s each on 4 vCPUs, summing to 97 s.", "VASP, rev-vdW-DF2 relaxation in a fixed cell for the elastic constants, 9 runs (16 atoms, 120 k-points): from 59 s (2 steps) to 4.7 min (3 steps) on 32 vCPUs, summing to 25 min.", "Together these used 14 vCPU-hours."]}}